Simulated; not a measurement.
{"property": "hyperfine couplings of a paramagnetic defect, as ESR and ENDOR would see them", "host": "monoclinic HfO₂", "formula": "HfO2", "defect": "C on a site of O next to C on a site of O", "symbol": "C_O–C_O", "charge": 1, "spin_S": "1/2", "lies_on": "site 2 of O's 2 kinds (3 Hf at a mean 2.08 Å in the crystal) and site 2 of O's 2 kinds (3 Hf at a mean 2.08 Å in the crystal)", "method": "Every coupling is calculated by DFT, and not measured, in the plane-wave PAW program VASP 6.6.1 (a patched build), with the tensors as in Szász, Hornos, Marsman and Gali (Phys. Rev. B 88, 075202). Each is under its method's name: the screened hybrid HSE06; DD-PBE0, an unscreened hybrid with a share of 1/ε∞ = 0.22 of exact exchange (with ε∞ from r²SCAN in our DFT code); the meta-GGA r²SCAN; or the GGA PBEsol. With less exact exchange a trapped carrier tends to spread further. The cell has 144 sites, on r²SCAN's lattice from our DFT code, with the Γ point alone, a cutoff of 400 eV and the PAW files C, Hf_sv and O. The starting structure and the spin came from an earlier search over sites, shapes and spins, in r²SCAN and HSE06 in our DFT code. HSE06 relaxed it at that spin, aiming at forces under 0.05 eV/Å. Each method was then made self-consistent at that one structure and spin, from HSE06's orbitals. The contact term includes VASP's perturbative term for the core's polarisation at C and O, which VASP finds with a GGA's potential in every method. It leaves out the frozen core's polarisation at Hf. No quadrupole coupling is given for Hf, as the field gradient there depends too much on the PAW file or on spin–orbit coupling. The calculation is scalar-relativistic, with no spin–orbit coupling, and so has no g shift and no orbital term. It has no vibrations either. Nuclear spins, moments and abundances are from EasySpin's table, after Stone (IAEA INDC(NDS)-0658 and 0650).", "lab_check": "Couplings of a host's own d metal, or of a guest like it, with spin in its d shell are hardly checked, and may be as poor as those of other transition metals. For transition-metal guests' own nuclei, the method missed its check against 28 measured couplings: HSE06's median error in a coupling's size was 39%, with 8 within 30%. DD-PBE0's was 39%, r²SCAN's 51% and PBEsol's 48%. Even the 16 d³ and d⁵ ions of V to Fe, which have little orbital moment, were all too small in size in HSE06, by 30 to 57%. The 5 d⁷ and d⁸ ions of Co, Ni and Cu, whose orbital term is left out, were all too large, by 15 to 216%. For nuclei other than transition-metal guests' own, the method passed its check against 73 measured couplings of 45 centres: HSE06's median error in a coupling's size was 7%, with 65 within 30%. DD-PBE0's was 7%, r²SCAN's 10% and PBEsol's 19%. HSE06's median error in 16 measured quadrupole couplings' sizes was 8%, and 58 of 71 centres had the point group of their source's model. Signs weren't checked, and many of the measured values were read from abstracts or from others' tables. Another 8 measured centres have no finished calculation.", "known_error": "In tests in HSE06 on a few centres, the largest coupling of the atom with the most spin changed by up to 7% in a cell twice as large (5 centres, in SiC, AlN, Si₃N₄ and HfO₂), by up to 3% with a higher cutoff and finer grids (9 centres), and by under 1% when relaxed further (10). In the first two of those tests, weaker couplings changed by up to 11% and 6%. All of those were at the Γ point. For five more centres in smaller cells of InGaZnO₄, In₂O₃ and ZnO, three of them at a mean-value point, the higher cutoff and finer grids changed none by over 4%. In narrower gaps the spin reaches further, and the errors are larger: for Se⁺ in Si, in PBEsol, 512 sites on a mesh changed the nearest Si's coupling by about 20%, and a weaker one by over a factor of two. Each PAW file was tested on a few small radicals or free ions, against all-electron X2C in PySCF in the same functional, with the coupling's operator by our own code. Each isotope below has VASP's error in a for the worst test with s-like spin, and for the worst with pure p or d spin, whose a comes from polarisation alone, where there was such a test. Those errors are percentages of the all-electron HSE06 value, and a positive one lies on the side away from zero. With p or d spin, much of r²SCAN's and PBEsol's difference from HSE06 in a is this error in the core's treatment, so b and the atoms' spins compare the functionals more fairly. The field gradients weren't tested in that way. Quadrupole couplings of B, Zn, Ga, Ge and In may be somewhat off. Searching 61 defects again, with three times the random moves, found a lower state at 7 of their 183 stable charges (4%).", "definitions": "Couplings are for H = S·A·I, with the state's whole spin S, and include the sign of the isotope's magnetic moment. The isotropic part a is the contact term. The axial part b is half of the dipolar principal value of largest size, so an axial tensor has a + 2b along its axis and a − b across it. At g = 2, 28.0 MHz splits a line by 1 mT. Vzz is the electric field gradient's principal value of largest size, and η is |Vxx − Vyy|/|Vzz|. In the methods other than HSE06, b and Vzz are from the principal values whose axes lie nearest to HSE06's. An atom's spin is the net spin, in electrons, of all the space that is nearer to it than to any other atom, so a vacancy's is shared among its neighbours. The parts by angular momentum are those within its PAW sphere, which misses much of a diffuse orbital and can take in some of a neighbour's. Places are in Å from the defect's middle. They and the axes are in the Cartesian frame of the primitive cell below. A small v is a vacancy.", "notes": ["Spin lies in the d shell of Hf. Except in high-spin d⁵ and octahedral d³, the missing orbital term can change its couplings by up to a factor of three, or even their sign."], "structure_in_HSE06": {"in_words": "One C lies 0.87 Å from a 3-fold site of O, with 1 C at 1.30 Å, 3 Hf at 2.22 to 2.67 Å and 5 O at 2.64 to 2.87 Å. One C lies 0.93 Å from a 3-fold site of O, with 1 C at 1.30 Å, 3 Hf at 2.29 to 2.62 Å and 5 O at 2.63 to 2.92 Å. Those two atoms are 1.30 Å apart.", "atoms_as_element_x_y_z_spin": ["C -0.16 0.60 -0.17 0.26", "C 0.16 -0.60 0.17 0.27", "Hf -2.07 -0.23 0.58 0.17", "Hf 1.23 2.46 0.10 0.05", "Hf 1.14 -2.74 0.04 0.04", "Hf 0.68 -0.50 2.74 0.00", "O 0.43 -2.21 -1.89 0.00", "O -0.17 0.52 -2.82 0.00", "O 2.31 0.90 -1.11 0.01", "Hf -1.37 2.00 -2.10 0.00", "O 1.84 1.02 1.58 0.00", "O 2.11 -1.70 1.73 0.02", "O -1.11 0.45 2.43 0.02", "O -2.87 0.89 -1.05 0.02", "O 0.34 3.05 -1.71 0.00", "O 2.74 -1.64 -0.89 0.02", "Hf 1.53 -0.58 -2.47 0.00"]}, "spin_on_all_atoms_by_element": {"HSE06": {"C": 0.54, "Hf": 0.29, "O": 0.17}, "DD-PBE0": {"C": 0.53, "Hf": 0.29, "O": 0.17}, "r²SCAN": {"C": 0.52, "Hf": 0.3, "O": 0.18}, "PBEsol": {"C": 0.49, "Hf": 0.31, "O": 0.2}}, "isotopes": {"¹³C": {"I": "1/2", "γ/2π_MHz/T": 10.708, "natural_abundance_percent": 1.07, "tests_on_radicals": {"with s-like spin": {"all_electron_a_in_HSE06_MHz": 288, "VASP's_error_percent": {"HSE06": 1, "r²SCAN": 9, "PBEsol": 5}}, "with pure p spin": {"all_electron_a_in_HSE06_MHz": 83.2, "VASP's_error_percent": {"HSE06": 5, "r²SCAN": 40, "PBEsol": 19}}, "VASP's_error_in_b_in_HSE06_percent": 3}}, "¹⁷⁷Hf": {"I": "7/2", "γ/2π_MHz/T": 1.728, "Q_barn": 3.37, "natural_abundance_percent": 18.6, "tests_on_radicals": {"with pure d spin": "none", "with s-like spin": {"all_electron_a_in_HSE06_MHz": 511, "VASP's_error_percent": {"HSE06": 10, "r²SCAN": 10, "PBEsol": 12}}, "VASP's_error_in_b_in_HSE06_percent": -7}}, "¹⁷O": {"I": "5/2", "γ/2π_MHz/T": -5.774, "Q_barn": -0.0256, "natural_abundance_percent": 0.038, "tests_on_radicals": {"with s-like spin": {"all_electron_a_in_HSE06_MHz": -275, "VASP's_error_percent": {"HSE06": 3, "r²SCAN": 15, "PBEsol": 6}}, "with pure p spin": {"all_electron_a_in_HSE06_MHz": -58.8, "VASP's_error_percent": {"HSE06": 5, "r²SCAN": 69, "PBEsol": 19}}, "VASP's_error_in_b_in_HSE06_percent": 2}}}, "about_the_shells": "No symmetry was imposed on the runs. The approximate point group has those of the crystal's operations that keep the nearby atoms within 0.07 Å (0.2 Å in a flexible network, if its bonds match), and the main spins and their couplings within 15%, in HSE06 or on a mesh if one was run. Spins and tensors are averaged over it, since the supercell and its k-point often have less symmetry than the defect. Where they split like nuclei by more than that, the group found is too low. A shell is the nuclei of one element that lie about as far from the defect's middle and whose principal values match within about 5% of the largest, by symmetry or by chance. Its values are their mean, and its place, neighbours and axis are those of one of them. Only the defect's own atoms, those with the most spin and the most strongly coupled are given, and none that lies nearly as close to the defect's image in the next cell. The values are for one frozen structure, whose spin can be gathered on fewer atoms than ESR finds. A real centre that hops or tunnels between like distortions shows their average, and one on another of the host's sites may differ.", "approximate_point_group": "C1", "shells": [{"nucleus": "¹³C", "count": 1, "role": "the defect's own", "place_Å": "-0.16 0.60 -0.17", "from_the_nearest_atom_with_the_most_spin_Å": 1.3, "neighbours": "1 C at 1.30 Å and 3 Hf at 2.22 to 2.67 Å", "spin_on_each_atom": {"HSE06": 0.262, "DD-PBE0": 0.261, "r²SCAN": 0.257, "PBEsol": 0.243}, "spin_in_its_sphere_in_HSE06": {"s": 0.005, "p": 0.115}, "isotropic_a_MHz": {"HSE06": 6.93, "DD-PBE0": 6.63, "r²SCAN": 21.2, "PBEsol": 9.54}, "core's_part_of_a_in_HSE06_MHz": -25.3, "axial_b_MHz": {"HSE06": 24.3, "DD-PBE0": 24.2, "r²SCAN": 24.8, "PBEsol": 21.6}, "principal_values_in_HSE06_MHz": [55.6, -18.9, -15.9], "axis_of_b_in_HSE06": "0.87 0.21 -0.44"}, {"nucleus": "¹³C", "count": 1, "role": "the defect's own and the one with the most spin in HSE06", "place_Å": "0.16 -0.60 0.17", "neighbours": "1 C at 1.30 Å and 3 Hf at 2.29 to 2.62 Å", "spin_on_each_atom": {"HSE06": 0.274, "DD-PBE0": 0.271, "r²SCAN": 0.266, "PBEsol": 0.243}, "spin_in_its_sphere_in_HSE06": {"s": 0.004, "p": 0.104}, "isotropic_a_MHz": {"HSE06": 1.08, "DD-PBE0": 0.81, "r²SCAN": 14.4}, "core's_part_of_a_in_HSE06_MHz": -22.8, "axial_b_MHz": {"HSE06": 22.4, "DD-PBE0": 22.2, "r²SCAN": 22.6, "PBEsol": 19.0}, "principal_values_in_HSE06_MHz": [46.0, -23.0, -19.8], "axis_of_b_in_HSE06": "1.00 0.07 -0.05"}, {"nucleus": "¹⁷⁷Hf", "count": 1, "place_Å": "1.23 2.46 0.10", "from_the_nearest_atom_with_the_most_spin_Å": 3.25, "neighbours": "6 O at 2.04 to 2.25 Å and 1 C at 2.33 Å", "spin_on_each_atom": {"HSE06": 0.052, "DD-PBE0": 0.052, "r²SCAN": 0.053, "PBEsol": 0.054}, "spin_in_its_sphere_in_HSE06": {"s": 0.002, "p": 0.003, "d": 0.046}, "isotropic_a_MHz": {"HSE06": 57.2, "DD-PBE0": 57.0, "r²SCAN": 51.0, "PBEsol": 51.5}, "axial_b_MHz": {"HSE06": 4.57, "DD-PBE0": 4.62, "r²SCAN": 4.1, "PBEsol": 4.54}, "principal_values_in_HSE06_MHz": [66.3, 53.0, 52.2], "axis_of_b_in_HSE06": "0.55 0.77 0.33"}, {"nucleus": "¹⁷⁷Hf", "count": 1, "place_Å": "-2.07 -0.23 0.58", "from_the_nearest_atom_with_the_most_spin_Å": 2.29, "neighbours": "5 O at 2.08 to 2.18 Å and 2 C at 2.22 to 2.29 Å", "spin_on_each_atom": {"HSE06": 0.168, "DD-PBE0": 0.167, "r²SCAN": 0.163, "PBEsol": 0.154}, "spin_in_its_sphere_in_HSE06": {"p": 0.009, "d": 0.139}, "isotropic_a_MHz": {"HSE06": -25.5, "DD-PBE0": -24.1, "r²SCAN": -18.5, "PBEsol": -15.9}, "axial_b_MHz": {"HSE06": 16.0, "DD-PBE0": 15.9, "r²SCAN": 14.8, "PBEsol": 14.7}, "principal_values_in_HSE06_MHz": [-47.5, -35.4, 6.48], "axis_of_b_in_HSE06": "-0.13 0.96 -0.25"}, {"nucleus": "¹⁷⁷Hf", "count": 1, "place_Å": "1.14 -2.74 0.04", "from_the_nearest_atom_with_the_most_spin_Å": 2.36, "neighbours": "6 O at 2.05 to 2.21 Å and 1 C at 2.36 Å", "spin_on_each_atom": {"HSE06": 0.041, "DD-PBE0": 0.042, "r²SCAN": 0.043, "PBEsol": 0.05}, "spin_in_its_sphere_in_HSE06": {"p": 0.001, "d": 0.035}, "isotropic_a_MHz": {"HSE06": -10.3, "DD-PBE0": -9.99, "r²SCAN": -14.6, "PBEsol": -8.93}, "axial_b_MHz": {"HSE06": 2.08, "DD-PBE0": 2.11, "r²SCAN": 1.96, "PBEsol": 2.13}, "principal_values_in_HSE06_MHz": [-12.6, -12.0, -6.1], "axis_of_b_in_HSE06": "0.15 0.94 -0.30"}, {"nucleus": "¹⁷O", "count": 1, "place_Å": "2.11 -1.70 1.73", "from_the_nearest_atom_with_the_most_spin_Å": 2.73, "neighbours": "4 Hf at 2.13 to 2.30 Å", "spin_on_each_atom": {"HSE06": 0.016, "DD-PBE0": 0.016, "r²SCAN": 0.017, "PBEsol": 0.018}, "spin_in_its_sphere_in_HSE06": {"s": 0.001, "p": 0.008}, "isotropic_a_MHz": {"HSE06": -6.73, "DD-PBE0": -6.64, "r²SCAN": -7.4, "PBEsol": -5.6}, "core's_part_of_a_in_HSE06_MHz": 1.42, "axial_b_MHz": {"HSE06": -2.11, "DD-PBE0": -2.12, "r²SCAN": -2.27, "PBEsol": -2.18}, "principal_values_in_HSE06_MHz": [-11.0, -4.62, -4.6], "axis_of_b_in_HSE06": "-0.42 0.71 -0.56", "quadrupole_coupling_eQVzz/h_MHz": {"HSE06": -0.81, "DD-PBE0": -0.82, "r²SCAN": -0.91, "PBEsol": -0.84}, "η_in_HSE06": 0.45}, {"nucleus": "¹⁷O", "count": 1, "place_Å": "2.74 -1.64 -0.89", "from_the_nearest_atom_with_the_most_spin_Å": 2.98, "neighbours": "4 Hf at 2.15 to 2.26 Å", "spin_on_each_atom": {"HSE06": 0.022, "DD-PBE0": 0.023, "r²SCAN": 0.023, "PBEsol": 0.026}, "spin_in_its_sphere_in_HSE06": {"s": 0.001, "p": 0.013}, "isotropic_a_MHz": {"HSE06": -4.97, "DD-PBE0": -4.86, "r²SCAN": -6.24, "PBEsol": -3.76}, "core's_part_of_a_in_HSE06_MHz": 2.18, "axial_b_MHz": {"HSE06": -2.93, "DD-PBE0": -2.96, "r²SCAN": -3.17, "PBEsol": -3.24}, "principal_values_in_HSE06_MHz": [-10.8, -2.1, -1.99], "axis_of_b_in_HSE06": "0.76 -0.57 -0.31", "quadrupole_coupling_eQVzz/h_MHz": {"HSE06": 0.49, "DD-PBE0": 0.48, "r²SCAN": 0.45, "PBEsol": 0.47}, "η_in_HSE06": 0.4}, {"nucleus": "¹⁷O", "count": 1, "place_Å": "-2.90 -1.74 1.77", "from_the_nearest_atom_with_the_most_spin_Å": 3.63, "neighbours": "4 Hf at 2.10 to 2.29 Å", "spin_on_each_atom": {"HSE06": 0.016, "DD-PBE0": 0.016, "r²SCAN": 0.017, "PBEsol": 0.017}, "spin_in_its_sphere_in_HSE06": {"s": 0.001, "p": 0.007}, "isotropic_a_MHz": {"HSE06": -4.88, "DD-PBE0": -4.8, "r²SCAN": -6.17, "PBEsol": -4.04}, "core's_part_of_a_in_HSE06_MHz": 1.18, "axial_b_MHz": {"HSE06": -1.87, "DD-PBE0": -1.89, "r²SCAN": -1.9, "PBEsol": -1.99}, "principal_values_in_HSE06_MHz": [-8.62, -3.04, -2.96], "axis_of_b_in_HSE06": "-0.23 0.82 -0.53", "quadrupole_coupling_eQVzz/h_MHz": {"HSE06": 0.74, "DD-PBE0": 0.73, "r²SCAN": 0.73, "PBEsol": 0.67}, "η_in_HSE06": 0.67}], "agreement_between_methods": {"about": "Each is against HSE06. The overlap is 1 − Σ|s − s′|/Σ(|s| + |s′|) over all atoms, and is 1 where their spins are the same. The counts and the mean are over the shells above that have a principal value of 5 MHz or more in HSE06, and the mean is of the changes' sizes, in the principal value whose axis lies nearest to that of HSE06's largest. DD-PBE0 has nearly HSE06's share of exact exchange in this host, so their agreement is little test.", "DD-PBE0": {"overlap_of_the_atoms'_spins": 1.0, "shells_with_the_same_sign_of_a": "8 of 8", "same_strongest_shell": true, "mean_change_in_the_largest_principal_value_percent": 1}, "r²SCAN": {"overlap_of_the_atoms'_spins": 0.98, "shells_with_the_same_sign_of_a": "8 of 8", "same_strongest_shell": false, "mean_change_in_the_largest_principal_value_percent": 20}, "PBEsol": {"overlap_of_the_atoms'_spins": 0.94, "shells_with_the_same_sign_of_a": "8 of 8", "same_strongest_shell": true, "mean_change_in_the_largest_principal_value_percent": 9}}, "host_crystal": {"space_group": "P2_1/c", "primitive_cell_Å": ["5.1136 0.0000 -0.0068", "0.0000 5.1816 0.0000", "-0.8647 0.0000 5.2237"], "supercell_matrix": [[-1, 2, -1], [1, 2, 1], [2, -1, -1]], "nearest_image_Å": 12.4}, "run_times": ["a rough start in PBEsol or PBEsol+U, an HSE06 relaxation, and the couplings in HSE06 and then in the three other methods, in VASP (144 atoms): 5,710 s on 16 vCPUs (AMD EPYC)."]}